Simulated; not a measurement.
{"formula": "Co5FeO12", "space_group": "C2/m", "property": "magnetic ground state among collinear orders", "method": {"name": "r²SCAN+U+rVV10 (U = 2.3 eV on Co and 2.5 eV on Fe)", "program": "dft", "known_error": "On oxides and halides with a U in our tests, it told rightly whether a magnet has a net moment or is an antiferromagnet in 158 of 184, missed measured ordered moments by 0.3 μB on average, and gave an order to 10 of 11 that really have none. Its competing phases and elements may have used any of our builds. Put on one zero, their energies agreed within 0.13 meV per atom in nine of ten, but about one magnetic run in fifty ended in another state."}, "notes": ["The moments are spins alone, and a site's is that within a sphere whose radius is about 0.4 of its atom's shortest bond.", "A label such as Co1 counts that element's sites, in the structure's order.", "In our tests on oxides, the gap in r²SCAN with a U missed measured ones by 0.5 eV on average, and was about as often too wide as too narrow."], "caution": "Some of these results are doubtful; see the notes after them.", "structure": {"cell": {"a": 4.864, "b": 8.424, "c": 8.847, "beta": 100.55}, "sites": [["Co", "2a", 0, 0, 0], ["Co", "4g", 0, 0.3333, 0], ["Co", "4h", 0, 0.1667, 0.5], ["Fe", "2d", 0, 0.5, 0.5], ["O", "4i", 0.1328, 0, 0.3918], ["O", "4i", 0.2979, 0, 0.8933], ["O", "8j", 0.2023, 0.1668, 0.1067], ["O", "8j", 0.1295, 0.3344, 0.3918]], "relaxed_in": "r²SCAN+U+rVV10 (U = 2.3 eV on Co and 2.5 eV on Fe)", "starting_structure": "a calculated one from the Materials Project"}, "values": {"magnetic_order": "ferrimagnetic", "kind_of_order_is_decided_in_this_method": false, "net_moment_μB_per_formula_unit": 3.0, "magnetisation_T": 0.2, "site_moments_μB": {"Co1": 1.06, "Co2": [1.06, -1.0], "Co3": [-0.03, -1.03], "Fe": 2.84, "O2": -0.03, "O3": -0.04}, "list_of_orders": [{"order": "the ground state's order (spins opposed in half of the Co1–Co2 pairs at 2.81 Å, all of the Co3–Fe pairs at 2.81 Å, all of the Co1–Co3 pairs at 4.65 Å and half of the Co2–Co3 pairs at 4.65 Å)", "energy_meV_per_magnetic_atom": -8.3}, {"order": "spins opposed in half of the Co1–Co2 pairs at 2.81 Å, all of the Co3–Fe pairs at 2.81 Å, none of the Co1–Co3 pairs at 4.65 Å and half of the Co2–Co3 pairs at 4.65 Å", "energy_meV_per_magnetic_atom": -8.1}, {"order": "spins opposed in all of the Co1–Co2 pairs at 2.81 Å, all of the Co3–Fe pairs at 2.81 Å, all of the Co1–Co3 pairs at 4.65 Å and none of the Co2–Co3 pairs at 4.65 Å", "energy_meV_per_magnetic_atom": -8.1}, {"order": "spins opposed in none of the Co1–Co2 pairs at 2.81 Å, all of the Co3–Fe pairs at 2.81 Å, all of the Co1–Co3 pairs at 4.65 Å and all of the Co2–Co3 pairs at 4.65 Å", "energy_meV_per_magnetic_atom": 0}]}, "ground_state": {"method": "r²SCAN+U+rVV10", "program": "dft", "energy_above_hull_meV_per_atom": 214}, "notes_on_the_results": {"notes": ["By their coarse meshes of k-points, the list's energies can be several meV off.", "The magnetic order is undecided, since the lowest states are too close to rank with confidence. One of them has a net moment of 1.0 μB per formula unit, and the values are for another. Spins are opposed in half of the Co1–Co2 pairs at 2.81 Å and in all of the Co2–Co2 pairs at 2.81 Å.", "This is the lowest state found from 57 collinear starts. The list's distances and energies, per magnetic atom, are from rougher runs with fewer k-points, on the structure relaxed from parallel spins. With the two compared states relaxed and with the full k-points, this state lies 8.7 meV per magnetic atom below the state that parallel spins led to. Some spins of a parallel start turned over by themselves, so there is no relaxed parallel state to compare with. One of the rougher runs did end with its spins parallel on Co1, Co2, Co3 and Fe with the smaller Co2 opposed (1.0 to 2.9 μB on Co), at +293 on the list's scale. The list leaves out further states, from −7.0 up. The atoms that count as magnetic here are 4/5 of the Co and all of the Fe.", "The electrons with a U may settle in several states, and this is the lowest that a search found in this cell. The orbitals with a U have less symmetry than the starting structure, and the atoms were free to follow. A run that starts from free atoms' orbitals, with high parallel spins, ends instead in a metal. That lies 141 meV per atom above the lowest state that a search of the orbitals finds, with both on a starting guess that a learned potential had relaxed and DFT hadn't."]}}